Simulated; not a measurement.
{"formula": "La8Co3Pt", "space_group": "P1", "property": "Bader charges", "method": {"name": "r²SCAN, with Bader's analysis of the density", "program": "our DFT code", "known_error": "In our tests on over 100 crystals, our DFT code's and VASP's mean charges of an element differed by 0.01 e in the median, and by about 0.3 e at most, in perchlorates, where our DFT code's match a calculation with all the electrons."}, "notes": ["Sites are numbered by element in the order of the structure's list, and are given only where an element's atoms differ by 0.05 e or more.", "A Bader charge is not an oxidation state: in a salt it's usually smaller, and in an alloy it also counts how the atoms share the space.", "Our own script averages the atoms' charges, and gives any maximum of the density on a bond between two like atoms of a non-metal or metalloid to those atoms.", "Electrons between the atoms, as in an electride, count as an atom's unless the density has a maximum there.", "The values leave out spin–orbit coupling.", "The remaining notes are on the crystal's structure and ground state.", "r²SCAN puts the magnetic metals Cr, Fe and Co too low in energy beside many of their compounds, so one that has been made can seem unstable, most of all where that element is among its competing phases."], "caution": "The crystal's structure or ground state is in some doubt; see the notes after the results.", "structure": {"cell": {"a": 6.514, "b": 7.158, "c": 8.041, "alpha": 70.18, "beta": 77.91, "gamma": 79.39}, "sites": [["La", "1a", 0, 0, 0], ["La", "1a", 0.0213, 0.8468, 0.4805], ["La", "1a", 0.097, 0.3185, 0.5008], ["La", "1a", 0.4427, 0.1901, 0.1652], ["La", "1a", 0.4535, 0.6948, 0.7644], ["La", "1a", 0.5836, 0.1432, 0.7219], ["La", "1a", 0.6093, 0.6594, 0.3258], ["La", "1a", 0.9318, 0.4913, 0.0087], ["Co", "1a", 0.4707, -0.0019, 0.492], ["Co", "1a", 0.5747, 0.8228, 1.0178], ["Co", "1a", 0.8157, 0.1236, 0.3289], ["Pt", "1a", 0.2276, 0.6363, 0.1713]], "relaxed_in": "r²SCAN", "starting_structure": "a calculated one from the Alexandria database"}, "values": {"mean_charges_e": {"La": 0.75, "Co": -1.35, "Pt": -1.91}, "charges_of_unlike_sites_e": {"La1": 0.86, "La2": 0.77, "La3": 0.78, "La4": 0.88, "La5": 0.62, "La6": 0.49, "La7": 0.8, "La8": 0.75, "Co1": -1.38, "Co2": -1.3, "Co3": -1.38}, "mean_basin_volumes_Å3": {"La": 30.2, "Co": 23.1, "Pt": 31.5}}, "ground_state": {"method": "r²SCAN", "program": "our DFT code", "energy_above_hull_meV_per_atom": 88, "magnetic_order": "antiferromagnetic", "kind_of_order_is_decided_in_this_method": false}, "notes_on_the_results": {"notes": ["The remaining notes are on the crystal's structure and ground state.", "The magnetic order is undecided, since the lowest states are too close to rank with confidence. DFT often gives a metal weak moments that the real one lacks, so this one's may not be real."]}, "run_times": {"this_property": ["Our DFT code, r²SCAN single point with Bader charges (24 atoms, 144 k-points, spin-polarised): 20 min on 16 vCPUs (Intel Xeon)."]}}